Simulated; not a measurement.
{"formula": "Hf2Zn", "space_group": "I4/mcm", "property": "relaxed structure and formation energy", "method": {"name": "r²SCAN", "program": "dft", "known_error": "On alloys and other crystals with few anions or none in our tests, it missed measured formation enthalpies by 0.05 eV per atom and volumes by 1.5% on average. Its competing phases and elements may have used any of our builds. Put on one zero, their energies agreed within 0.13 meV per atom in nine of ten, but about one magnetic run in fifty ended in another state."}, "notes": ["The values with spin–orbit coupling rest on a further run, with no atom moved. All the others leave it out.", "The hull is built from a list of measured and predicted phases of these elements, in the same method. Most of those were relaxed by a learned potential and then loosely by DFT, which in a few left the potential's cell as it was.", "In our tests the cohesive energies of 22 transition metals missed by 0.4 eV per atom on average, and a compound carries its elements' errors in proportion.", "The states at the Fermi level are averaged over about 0.1 eV.", "The formation energy is relative to hcp Hf and hcp Zn."], "structure": {"cell": {"a": 6.921, "c": 4.817}, "sites": [["Hf", "8h", 0.1505, 0.6505, 0], ["Zn", "4a", 0, 0, 0.25]], "relaxed_in": "r²SCAN", "before_relaxation": {"source": "a calculated one from the Alexandria database", "space_group": "I4/mcm", "cell": {"a": 6.968, "c": 4.835}, "sites": [["Hf", "8h", 0.1501, 0.6501, 0], ["Zn", "4a", 0, 0, 0.25]]}}, "values": {"formation_energy_eV_per_atom": -0.157, "energy_above_hull_meV_per_atom": 45, "cohesive_energy_eV_per_atom": 4.89, "band_gap_eV": 0.0, "states_at_fermi_level_per_eV_per_atom": 0.72, "unenhanced_sommerfeld_coefficient_mJ_per_K2_per_mol_of_atoms": 1.69, "density_g_per_cm3": 12.16, "volume_Å3_per_atom": 19.23, "magnetic_order": "none", "formation_energy_with_spin_orbit_eV_per_atom": -0.156, "band_gap_with_spin_orbit_eV": 0.0, "states_at_fermi_level_with_spin_orbit_per_eV_per_atom": 0.74, "dimensions_of_bonding": 3, "is_polar": false, "nearest_neighbours_Å": {"Zn–Zn": 2.41, "Hf–Zn": 2.9}, "neighbours": {"Hf": "4 Zn at 2.90 Å and 11 Hf (7 at 2.95 to 3.18 and 4 at 3.72 Å)", "Zn": "2 Zn at 2.41 Å (180° apart) and 8 Hf at 2.90 Å"}, "lowest_mixture_of_other_formulas": [{"formula": "Hf5Zn3", "space_group": "P4/mmm", "share_of_atoms": 0.889, "formation_energy_eV_per_atom": -0.211, "structure_is_from": "Alexandria"}, {"formula": "Hf", "share_of_atoms": 0.111}], "energy_above_that_mixture_meV_per_atom": 31}, "notes_on_the_results": {"notes": ["DFT reaches this structure both by itself and after a learned potential has taken the relaxation's first steps. No distortion of lower symmetry was looked for, except any that an order of spins or orbitals brings, so the crystal may be unstable against one.", "The crystal lies 45 meV per atom above another structure of this formula, one from the Materials Project in space group I4/mmm. That structure has a formation energy of −0.202 eV per atom and 19.5 Å³ per atom, and is listed with 3 atoms in its primitive cell. On its own mesh of k-points, that structure's gap is zero in r²SCAN. The Materials Project or the COD lists a sample in that space group.", "No lower state came from starting with parallel or opposed spins."]}, "run_times": {"relaxation_and_ground_state": ["The learned potential PET-MAD, first guess at the structure, which DFT may not use (6 atoms): 13 s on 4 vCPUs (AMD EPYC).", "r²SCAN single point, 12 runs: from 9 s (6 atoms, 320 k-points, light settings) to 47 s (12 atoms, 160 k-points, spin-polarised, light settings) on 4 vCPUs (Intel Xeon), summing to 4.5 min.", "r²SCAN relaxation, 3 runs (6 atoms): from 16 s (320 k-points, 4 steps) to 29 s (7×7×7 k-mesh, 7 steps) on 4 vCPUs (Intel Xeon), summing to 62 s.", "r²SCAN single point with band energies (6 atoms, 384 k-points, bands at 195 k-points): 38 s on 4 vCPUs (Intel Xeon).", "r²SCAN single point with density of states (6 atoms, 6×6×6 k-mesh, 12×12×12 k-mesh for the density of states): 19 s on 4 vCPUs (Intel Xeon).", "r²SCAN+SOC single point with density of states (6 atoms, 6×6×6 k-mesh, 12×12×12 k-mesh for the density of states): 21 s on 16 vCPUs (Intel Xeon).", "Together these used 32 vCPU-minutes."]}}